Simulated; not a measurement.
{"formula": "Na6Au2O", "space_group": "Fm-3m", "property": "band gap", "method": {"name": "HSE06, without phonons or spin–orbit coupling, but for the values that name the coupling", "program": "dft", "known_error": "In our tests HSE06 closed several narrow gaps, of up to 0.3 eV, and an optical one of 0.75 eV. A zero can also be false where the real crystal has a lower symmetry."}, "notes": ["The calculation keeps the crystal's symmetry, so it could miss a gap that needs orbitals or charges to order, or atoms to pair."], "structure": {"cell": {"a": 9.295}, "sites": [["Na", "24e", 0.2376, 0, 0], ["Au", "8c", 0.25, 0.25, 0.25], ["O", "4a", 0, 0, 0]], "relaxed_in": "r²SCAN", "starting_structure": "a calculated one from the Alexandria database"}, "values": {"band_gap_eV": 0.0, "band_gap_with_spin_orbit_eV": 0.0}, "ground_state": {"method": "r²SCAN", "program": "dft", "energy_above_hull_meV_per_atom": 64, "band_gap_eV": 0.0, "band_gap_with_spin_orbit_eV": 0.0, "magnetic_order": "none"}, "notes_on_the_results": {"notes": ["When HSE06 is made self-consistent with spin–orbit coupling, there is still no gap.", "The remaining notes are on the crystal's structure and ground state.", "Spin–orbit coupling takes the ground state's density of states at the Fermi level from 0.24 to 0.29 per eV per atom."]}, "run_times": {"this_property": ["HSE06 single point (9 atoms, 4×4×4 k-mesh): 12 s on 16 vCPUs (Intel Xeon).", "r²SCAN+SOC single point with band energies (9 atoms, 5×5×5 k-mesh, with a search for the band edges over many further k-points): 9 s on 16 vCPUs (Intel Xeon).", "HSE06+SOC single point with band energies (9 atoms, 4×4×4 k-mesh, bands at 1 k-point): 2.4 min on 16 vCPUs (Intel Xeon).", "Together these used 44 vCPU-minutes."]}}